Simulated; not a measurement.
{"formula": "BP", "space_group": "F-43m", "property": "the optical frequencies, with the atoms that move in each", "method": {"name": "lattice dynamics at Γ, starting from the crystal as relaxed in B3LYP", "program": "our DFT code", "run_in": "B3LYP", "as_run": ["Our DFT code calculated the vibrations at Γ by perturbation theory in B3LYP, for the relaxed crystal."], "in_general": "The harmonic frequencies at the zone centre of the primitive cell are calculated in the ground state's own method and magnetic order, for a metal or an insulator. They leave out the longitudinal shift, anharmonicity and the rest of the zone, so they can't show that a crystal is stable. Against 15 or more crystals' measurements, r²SCAN's and HSE06's highest frequency was typically 2 or 3% off, more if soft. Our DFT code gives the force constants, or VASP the forces on displaced atoms, from which our own scripts take them. The scripts impose the crystal's symmetry and the acoustic sum rule, and find the modes."}, "notes": ["Our DFT code calculated the vibrations at Γ by perturbation theory in B3LYP, for the relaxed crystal."], "values": {"lowest_optical_vibration_at_Γ_in_cm⁻¹": 820, "highest_vibration_at_Γ_without_the_longitudinal_shift_in_cm⁻¹": 820}, "structure": {"cell": {"a": 4.562}, "sites": [["B", "4a", 0, 0, 0], ["P", "4c", 0.25, 0.25, 0.25]], "relaxed_in": "B3LYP", "starting_structure": "a measured one from the Crystallography Open Database"}, "notes_on_the_results": {"notes": ["Optical vibrations at Γ in cm⁻¹: 820 (×3). Its kinetic energy is 74% B and 26% P. In a polar crystal these are the transverse frequencies.", "Each element's frequency in cm⁻¹, if one of its atoms moved in every primitive cell, all in step, with the other atoms held, as a root mean square over sites and directions: B 706 and P 417. That leaves out the forces between an atom and its own copies, the nearest 3.2 Å away, so an atom that moved alone could be far faster. The root mean square of all the frequencies at Γ, with the three acoustic ones as zero, is 580 cm⁻¹."]}, "run_times": {"this_calculation": ["Our DFT code, B3LYP DFPT Γ-point phonons with their ground state (2 atoms, 7×7×7 k-mesh): 12 s on 16 vCPUs (Intel Xeon)."]}}